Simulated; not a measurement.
{"formula": "Cd5SeS4", "space_group": "R3m", "property": "Bader charges", "method": {"name": "r²SCAN+rVV10, with Bader's analysis of the density", "program": "our DFT code", "known_error": "In our tests on over 100 crystals, our DFT code's and VASP's mean charges of an element differed by 0.01 e in the median, and by about 0.3 e at most, in perchlorates, where our DFT code's match a calculation with all the electrons."}, "notes": ["Sites are numbered by element in the order of the structure's list, and are given only where an element's atoms differ by 0.05 e or more.", "A Bader charge is not an oxidation state: in a salt it's usually smaller, and in an alloy it also counts how the atoms share the space.", "Our own script averages the atoms' charges, and gives any maximum of the density on a bond between two like atoms of a non-metal or metalloid to those atoms.", "The remaining notes are on the crystal's structure and ground state.", "The gap in r²SCAN+rVV10 is typically 20 to 30% too narrow, by our tests."], "structure": {"cell": {"a": 4.171, "c": 51.133}, "sites": [["Cd", "3a", 0, 0, 0], ["Cd", "3a", 0, 0, 0.1965], ["Cd", "3a", 0, 0, 0.3987], ["Cd", "3a", 0, 0, 0.5955], ["Cd", "3a", 0, 0, 0.7976], ["Se", "3a", 0, 0, 0.6471], ["S", "3a", 0, 0, 0.0494], ["S", "3a", 0, 0, 0.2461], ["S", "3a", 0, 0, 0.4483], ["S", "3a", 0, 0, 0.8472]], "relaxed_in": "r²SCAN+rVV10", "starting_structure": "a calculated one from the Alexandria database"}, "values": {"mean_charges_e": {"Cd": 0.91, "Se": -0.81, "S": -0.93}, "charges_of_unlike_sites_e": {"Cd1": 0.83, "Cd2": 0.93, "Cd3": 0.93, "Cd4": 0.91, "Cd5": 0.93}, "mean_basin_volumes_Å3": {"Cd": 20.9, "Se": 33.2, "S": 29.8}}, "ground_state": {"method": "r²SCAN+rVV10", "program": "our DFT code", "energy_above_hull_meV_per_atom": 7, "magnetic_order": "none"}, "run_times": {"this_property": ["Our DFT code, r²SCAN+rVV10 single point with Bader charges (10 atoms, 196 k-points): 16 s on 4 vCPUs (AMD EPYC)."]}}